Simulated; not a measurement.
{"step": "BHCl2* → BHCl* + Cl*", "face": "Ni(111)", "about": "Part of a network of reactions for the thermal atomic layer deposition of Ni on itself. The slab was cut from the crystal at rev-vdW-DF2's lattice (a = 3.497 Å), and is 6.1 Å thick, with its lowest 50% of atoms held. It's a magnet in rev-vdW-DF2, with up to 0.7 μB on an atom, and the learned potentials that proposed its structures take no spin. In rev-vdW-DF2's tests of this slab with Cl, CO and an adatom, a finer k-mesh than the energies' moved an energy of adsorption by up to 0.01 eV (0.8%), a wider cell (where the site was the same) by 0.007 eV (0.4%), and more held layers by 0.01 eV (0.6%), where the percentages are of those energies' mean size. r²SCAN+rVV10 makes the clean slab a stronger magnet than rev-vdW-DF2 does (0.81 μB an atom against 0.65), and can stand apart on it: counted from CH₄ and H₂, it puts a C atom 0.48 eV higher, against at most 0.13 on the pure metals without spin.", "method": "Plane-wave PAW DFT in our DFT code. rev-vdW-DF2 made the structures and vibrations, from starts that learned potentials proposed, and r²SCAN+rVV10, optB88-vdW and RPBE are single points on those structures. optB88-vdW is close kin to rev-vdW-DF2, so their agreement shows little, and RPBE has no dispersion, so it binds large fragments too weakly. A star marks what is adsorbed. Each fragment is alone in its cell on a clean face, where a film that grows is crowded and rough. Energies are electronic, with no zero-point energy unless they say so. The slab is Ni64, with its lowest 32 atoms held, in a cell of 0.85 nm² by 22.5 Å, with a dipole correction. Its k-mesh is 2×2 shifted for structures and 3×3 shifted for energies, which are extrapolated from a Gaussian smearing of 0.2 eV. Each energy had a search for lower electronic states. rev-vdW-DF2's also tested for a magnet, and the other methods have spin only where it found one. Wavenumbers are with the slab held still, so by the reduced mass the stretch of a bond to one of its atoms is too low, by up to about half where that atom is much the lighter. Reactants and products are each at their lowest found, and apart, from runs that aren't among those timed here. Free molecules and solids were relaxed in rev-vdW-DF2 too, in cells and meshes of their own, and each method has one cutoff for them and the slab. Atoms count as bonded within 1.22 times the sum of their covalent radii plus 0.1 Å, and hollows of different stacking aren't told apart.", "search": "The learned potential PET-MAD began 18 scans and 40 guesses with the bonds half made, and refined the lowest, which it also tried at 24 other places. Another learned potential climbed from 32 copies of the lowest tops. DFT tried 2 of the lowest paths, and a lower one may exist. Moves between sites and conformers are taken to be faster than the step. One calculator jumped between all these structures, which is the likely cause of any warning on its trajectory's energy.", "known_errors": ["Against 15 barriers of small molecules on Ru, Rh, Ir and NiAl, derived from measurements (three are those of functionals that match molecular beams, one of them RPBE), the mean absolute error was 0.41 eV (46% of the mean size) in rev-vdW-DF2, 0.50 (55%) in r²SCAN+rVV10, 0.35 (39%) in optB88-vdW and 0.16 (18%) in RPBE. On average rev-vdW-DF2 put the 7 from the gas 0.56 eV (77%) too low, the 5 splittings on the surface 0.29 eV (31%) too low and the 3 recombinations 0.28 eV (22%) too high. In rev-vdW-DF2, 29 differences between them of over 0.2 eV (0.87 on average) were 58% off, and 86% had the right sign. So rev-vdW-DF2 missed our pass mark (0.2 eV and 25%, with differences under 50% off and 85% right in sign). RPBE met it. Trends between faces are barely tested. No measured case had a halogen, a precursor or a large ligand, or was on Mo or a silicide.", "A random 162 steps were searched again on PET-MAD alone, about three times as hard and from another seed. In rev-vdW-DF2 its top was over 0.1 eV lower (about 14% of a typical barrier) in 24, and that much higher in 11. Only 10 of the lower ones were converged saddles that lead to the products, and those were at most 0.5 eV lower.", "As a test of the program alone, VASP made r²SCAN+rVV10 single points on the same structures for 1099 steps of smaller fragments without spin. Its barriers differed from our DFT code's by a mean 0.004 eV (0.6% of their mean size), and by at most 0.03."], "outcome": "The top is a saddle that was converged on DFT's forces, with a negative curvature along its mode. DFT relaxations from its two sides gave the structures before and after it. Those could stop at 0.05 eV/Å, so either may be a shelf and no true minimum.", "top_above_the_reactants_eV": {"rev-vdW-DF2": 0.12, "r²SCAN+rVV10": 0.11, "optB88-vdW": 0.13, "RPBE": 0.15, "range": "0.04 eV, 31% of their mean size (0.02 eV without RPBE)"}, "top_above_the_free_molecule_eV": {"rev-vdW-DF2": -1.4, "r²SCAN+rVV10": -1.8, "optB88-vdW": -1.3, "RPBE": -0.3, "range": "1.50 eV, 125% of their mean size (0.50 eV without RPBE)", "signs": "agree"}, "reaction_energy_eV": {"rev-vdW-DF2": -0.66, "r²SCAN+rVV10": -0.62, "optB88-vdW": -0.65, "RPBE": -0.7, "range": "0.08 eV, 12% of their mean size (0.04 eV without RPBE)", "signs": "agree"}, "rates": {"about": "By transition-state theory, at kT/h over the highest in free energy of the top and the two sides, with no tunnelling, diffusion or count of equivalent paths. Where two fragments meet, a constant is per site, and is to be multiplied by both coverages. The adsorbate's atoms vibrate harmonically on a rigid slab, with imaginary modes and those under 50 cm⁻¹ raised to that, which understates the entropy of what is loosely bound.", "°C": [200, 300, 400], "forward": {"rev-vdW-DF2_zero_point_change_to_the_top_eV": -0.02, "rev-vdW-DF2_prefactor_over_the_top_at_300_°C_per_s": "6.1e+12", "log10_rate_constant_per_s": {"rev-vdW-DF2": [11.8, 12.0, 12.1], "r²SCAN+rVV10": [11.8, 12.0, 12.1], "optB88-vdW": [11.7, 11.9, 12.0], "RPBE": [11.5, 11.7, 11.9], "range": [0.3, 0.3, 0.2], "range_without_RPBE": [0.1, 0.1, 0.1]}}, "backward": {"rev-vdW-DF2_zero_point_change_to_the_top_eV": 0.01, "rev-vdW-DF2_prefactor_over_the_top_at_300_°C_per_s": "4.1e+12", "log10_rate_constant_per_s": {"rev-vdW-DF2": [4.2, 5.7, 6.7], "r²SCAN+rVV10": [4.7, 6.1, 7.1], "optB88-vdW": [4.2, 5.7, 6.7], "RPBE": [3.5, 5.1, 6.2], "range": [1.2, 1.0, 0.9], "range_without_RPBE": [0.5, 0.4, 0.4]}}, "from_the_gas": {"about": "Of an ideal gas that is trapped at every collision, and then either leaves or takes this step, on 15 sites a nm².", "collisions_per_site_and_s_at_10_Pa": [8900.0, 8100.0, 7400.0], "log10_chance_per_collision": {"rev-vdW-DF2": [0.0, 0.0, 0.0], "r²SCAN+rVV10": [0.0, 0.0, 0.0], "optB88-vdW": [0.0, 0.0, 0.0], "RPBE": [-1.2, -1.6, -1.9], "range": [1.2, 1.6, 1.9], "range_without_RPBE": [0.0, 0.0, 0.0]}}}, "in_rev-vdW-DF2": {"apart": {"BHCl2*": "Cl to 1 Ni (×2); B to 3 Ni; H to 1 Ni", "BHCl*": "B to 3 Ni; H to 1 Ni", "Cl*": "Cl to 3 Ni"}, "along_the_path": {"before": {"eV_against_the_top_on_the_structures_mesh": -0.11, "parting_B2–Cl4_Å": 1.87, "bonded": "Cl to 1 Ni (×2); B to 3 Ni; H to 1 Ni"}, "top": {"eV_against_the_top_on_the_structures_mesh": 0.0, "parting_B2–Cl4_Å": 2.08, "bonded": "Cl to 1 Ni; B to 3 Ni; H to 1 Ni; Cl to 2 Ni"}, "after": {"eV_against_the_top_on_the_structures_mesh": -0.57, "parting_B2–Cl4_Å": 3.1, "bonded": "B to 3 Ni; H to 1 Ni; Cl to 3 Ni"}}, "at_the_top": {"bonds_to_the_slab_Å": {"Cl1–Ni(s)": [2.64], "B2–Ni(s)": [1.98, 2.07, 2.18], "H3–Ni(s)": [1.63], "Cl4–Ni(s)": [2.32, 2.52]}, "own_bonds_Å": {"Cl1–B2": 1.81, "B2–H3": 1.32, "B2–Cl4": 2.08}, "bader_charge_e": -0.45, "bader_charges_e": {"Cl1": -0.63, "B2": 1.04, "H3": -0.39, "Cl4": -0.47}, "work_function_eV": {"clean": 5.33, "with_it": 5.15}, "d_band_centre_of_the_bonded_atoms_when_clean_eV": -1.46, "moment_of_the_cell_μB": {"clean": 41.45, "with_it": 40.77}, "largest_move_of_a_slab_atom_Å": 0.09, "wavenumbers_cm-1": "116i 62 69 112 128 212 320 401 727 741 1281 1783", "structure_Å": "Cl1 0.00 0.00 2.71; B2 1.29 -0.48 1.54; H3 2.35 0.30 1.67; Cl4 2.16 -2.29 2.08; Ni(s) -0.18 0.22 0.09; Ni(s) 1.05 -1.92 0.07; Ni(s) 2.35 0.29 0.05; Ni(s) 3.59 -1.93 0.04"}}, "notes": ["No barrier was sought between the gas and its adsorbed state."], "run_times": ["a search for a fragment's poses with the learned potential PET-MAD (68 atoms): 793 s on 16 vCPUs (Intel Xeon).", "a search for a step's saddles with the learned potential PET-MAD (68 atoms): 746 s on 16 vCPUs (AMD EPYC).", "rev-vdW-DF2 search for a saddle and its ends in our DFT code, with the learned potential PET-MAD choosing the steps (68 atoms): 1,000 s on 16 vCPUs (AMD EPYC).", "rev-vdW-DF2 relaxation of a slab in our DFT code (64 atoms): 78 s on 16 vCPUs (AMD EPYC).", "rev-vdW-DF2 single point on a slab in our DFT code, with a search for lower electronic states, 3 runs (64 to 68 atoms): 145 to 226 s each on 16 vCPUs (AMD EPYC, Intel Xeon).", "r²SCAN+rVV10 single point on a slab in our DFT code, with a search for lower electronic states, 2 runs (64 to 68 atoms): 550 to 616 s each on 16 vCPUs (AMD EPYC, Intel Xeon).", "optB88-vdW single point on a slab in our DFT code, with a search for lower electronic states, 2 runs (64 to 68 atoms): 158 to 225 s each on 16 vCPUs (AMD EPYC).", "RPBE single point on a slab in our DFT code, with a search for lower electronic states, 2 runs (64 to 68 atoms): 207 to 316 s each on 16 vCPUs (Intel Xeon).", "searches for saddles and their ends with a learned potential, and not DFT (68 atoms): 9 s on one shared H100.", "rev-vdW-DF2 force constants of an adsorbate by finite differences in our DFT code (68 atoms): 662 s on 16 vCPUs (Intel Xeon)."]}